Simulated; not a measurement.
{"formula": "NbO(PO4)", "space_group": "Pna2_1", "property": "lattice thermal conductivity", "of": {"temperature_K": 300}, "method": {"name": "the phonons' Boltzmann equation with three-phonon, four-phonon and isotope scattering, and wave-like tunnelling between branches, on forces from r²SCAN", "program": "The DFT code, and phono3py 4.13, with our own scripts for the force constants, the four-phonon rates and the isotopes' scattering", "known_error": "In our test of r²SCAN near 300 K on 7 crystals with such strongly damped phonons, it was typically a factor of 1.4 from the measured value, and mostly too low. Our first tests had four-phonon rates from the quartic constants alone. With this record's method, on r²SCAN's or r²SCAN+rVV10's forces from the DFT code, 68 crystals' conductivities near 300 K lay a median of 12% above their measured values, and missed them by a factor of 1.3 on average. Most of those have no molecular ion."}, "notes": ["The conductivity is a mean over directions, for the perfect lattice as it is at 0 K, whether or not that survives to this temperature.", "The force constants were fitted to the forces in 70 randomly displaced supercells, with Born charges found by perturbation theory with r²SCAN.", "The strongest bonds set the cubic forces' share, which says little of a loosely held atom.", "The carriers' medians are weighted by the heat that each mode carries, and that of the free path needn't be the product of the other two. These medians follow whichever modes still carry the heat, so more scattering can raise them.", "Branches are counted from the lowest at each wavevector.", "The phonons' mesh has 189 wavevectors, and a listed mode's share of the heat is that of all its equivalent wavevectors together. The modes nearest Γ also stand for the longer waves that the mesh misses, so their shares, and those of the lowest frequencies, depend on the mesh. The four-phonon rates are sampled at random, so the lifetime and share of a mode that is scattered mostly that way can be far off.", "Tunnelling between branches is in the conductivity, and is left out of the shares of the heat and of the medians.", "The grains' walls are taken to scatter every phonon. The values by axis within one grain have the bulk crystal's tunnelling.", "An element's sites are numbered in the order in which the structure lists them.", "Wavevectors q are in the reciprocal axes of the conventional cell.", "The remaining notes are on the crystal's structure and ground state.", "The gap in r²SCAN is typically 20 to 30% too narrow, by our tests."], "caution": "Some of these results are doubtful; see the notes after them.", "structure": {"cell": {"a": 11.329, "b": 6.703, "c": 5.35}, "sites": [["Nb", "4a", 0.0624, 0.1676, 0], ["P", "4a", 0.154, 0.4716, 0.4895], ["O", "4a", 0.005, 0.017, 0.2723], ["O", "4a", 0.082, 0.6652, 0.5008], ["O", "4a", 0.1221, 0.3363, 0.7078], ["O", "4a", 0.1329, 0.3696, 0.2394], ["O", "4a", 0.2147, 0.0272, 0.0063]], "relaxed_in": "r²SCAN", "starting_structure": "a calculated one from the Materials Project"}, "values": {"conductivity_W_per_m_K": 1.8, "conductivity_by_axis_W_per_m_K": {"a": 1.6, "b": 1.5, "c": 2.4}, "isotopically_pure_conductivity_W_per_m_K": 1.8, "conductivity_in_100_nm_grains_W_per_m_K": 1.8, "conductivity_by_axis_within_one_100_nm_grain_W_per_m_K": {"a": 1.6, "b": 1.5, "c": 2.4}, "frequency_below_which_heat_is_carried_in_100_nm_grains_cm-1": {"50%": 164, "90%": 633}, "percent_of_heat_by_the_lowest_three_branches_in_100_nm_grains": 18, "lattice_thermal_diffusivity_mm2_per_s": 0.96, "isochoric_heat_capacity_MJ_per_m3_K": 1.91, "heat_carriers": {"median_free_path_nm": null, "median_speed_km_per_s": 2.3, "median_lifetime_ps": null, "percent_of_heat_capacity_that_carries_half_the_heat": null}, "frequency_below_which_heat_is_carried_cm-1": {"50%": 158, "90%": 629}, "percent_of_heat_by_frequency_cm-1": {"0 to 100": 31, "100 to 200": 28, "200 to 300": 18, "300 to 400": 7, "400 to 500": 2, "500 to 600": 2, "600 to 700": 6, "700 to 800": 3, "over 800": 3}, "percent_of_heat_by_branch": {"1": 5, "2": 8, "3": 6, "4": 4, "5": 5, "6": 3, "7 to 84": 68}, "modes_that_carry_the_most_heat": [{"branch": 2, "at": "q = (0, 0, 1/9)", "equivalent_wavevectors": 2, "frequency_cm-1": 33, "speed_km_per_s": 4.8, "lifetime_ps": null, "percent_of_heat": null}, {"branch": 1, "at": "q = (0, 0, 1/9)", "equivalent_wavevectors": 2, "frequency_cm-1": 26, "speed_km_per_s": 3.6, "lifetime_ps": null, "percent_of_heat": null}, {"branch": 3, "at": "q = (0, 2/7, 4/9)", "equivalent_wavevectors": 4, "frequency_cm-1": 87, "speed_km_per_s": 4.1, "lifetime_ps": null, "percent_of_heat": null}, {"branch": 2, "at": "q = (0, 1/7, 2/9)", "equivalent_wavevectors": 4, "frequency_cm-1": 54, "speed_km_per_s": 3.6, "lifetime_ps": null, "percent_of_heat": null}, {"branch": 3, "at": "q = (0, 3/7, 1/3)", "equivalent_wavevectors": 4, "frequency_cm-1": 79, "speed_km_per_s": 3.4, "lifetime_ps": null, "percent_of_heat": null}, {"branch": 2, "at": "q = (0, 1/7, 1/9)", "equivalent_wavevectors": 4, "frequency_cm-1": 36, "speed_km_per_s": 3.3, "lifetime_ps": null, "percent_of_heat": null}, {"branch": 10, "at": "q = (1/3, 1/7, 4/9)", "equivalent_wavevectors": 8, "frequency_cm-1": 145, "speed_km_per_s": 3.1, "lifetime_ps": null, "percent_of_heat": null}, {"branch": 13, "at": "q = (1/3, 2/7, 1/3)", "equivalent_wavevectors": 8, "frequency_cm-1": 164, "speed_km_per_s": 3.7, "lifetime_ps": null, "percent_of_heat": null}], "heat_capacity_weighted_anharmonic_linewidth_percent_of_frequency": 5.8, "cubic_forces_at_classical_thermal_displacements_percent_of_harmonic": 13, "four_phonon_percent_of_heat_carrying_phonons_scattering": 19, "tunnelling_percent_of_conductivity": 51}, "ground_state": {"method": "r²SCAN", "program": "dft", "energy_above_hull_meV_per_atom": 0, "magnetic_order": "none"}, "notes_on_the_results": {"notes": ["The isotopes' scattering is by Tamura's formula, with each atom's density of modes from our own sum over 11,904 wavevectors, in place of phono3py's widths.", "The four-phonon rates are our own sum of the golden rule. Beside the quartic constants, their amplitude has the cubic ones in second order, which cancel much of the quartic term where stiff bonds swing.", "Resonances, which the three-phonon rates already count, are subtracted from the four-phonon ones, and a rate that then falls below zero is set to zero.", "The conductivity along a may not be converged, since the mesh of phonons has no more wavevectors along a than the coarser one that checks it.", "In a piezoelectric crystal single modes' lifetimes are sensitive to the dynamical quadrupoles, which are left out. So the listed modes have no lifetimes or shares of the heat, and only the speed is given for the carriers.", "The conductivity would be 22% higher without four-phonon scattering, and 2% lower in the relaxation-time approximation.", "Tunnelling isn't calculated again for the mean values without four-phonon scattering, with one isotope of each element and in grains, but is held at 0.94 W/(m K).", "By the fitted force constants, the lowest optical mode at Γ is 47 cm⁻¹, with 71% of its kinetic energy on O (34% on O3 and 24% on O4), 17% on Nb and 12% on P; and the lowest mode of the waves that double the cell, at q = (1/2, 0, 0), is 36 cm⁻¹, with 56% of its kinetic energy on O (26% on O3 and 17% on O4), 29% on Nb and 14% on P. Under 40 cm⁻¹ the fit can be off by tens of cm⁻¹, and can hide a weak instability.", "At 300 K its phonons are strongly damped. Heat then also shifts their frequencies, which is left out, and can change the value by a third or more.", "A separate calculation of its harmonic spectrum, by frozen waves, found no imaginary mode at its own wavevectors."]}, "run_times": {"this_property": ["Drawing of randomly displaced supercells: 3 s on 4 vCPUs (AMD EPYC).", "r²SCAN single point, 70 runs: from 8 s (140 atoms, 1 k-point) to 48 s (140 atoms, 6 k-points) on 16 vCPUs, summing to 21 min.", "r²SCAN single point, 4 runs (84 atoms, 2 k-points): 22 to 24 s each on 4 vCPUs (AMD EPYC), summing to 93 s.", "r²SCAN DFPT permittivity and Born charges with their ground state (28 atoms, 40 k-points, further k-points of its own for the field's response): 68 s on 16 vCPUs (AMD EPYC).", "phono3py and our own script, phonon Boltzmann transport with three-phonon scattering and randomly sampled four-phonon processes, after a fit of force constants to given forces (28 atoms, 189 three-phonon q-points): 15 min on 16 vCPUs (AMD EPYC).", "Together these used 10 vCPU-hours."]}}